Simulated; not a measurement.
{"step": "CCC* → C2* + C*", "face": "γ-TiAl(110)", "about": "Part of a survey of atoms and small clusters of C, B, Si and P, some with N or O, which a precursor or co-reactant might leave in the thermal atomic layer deposition of TiAl on itself. The slab was cut from the crystal at rev-vdW-DF2's lattice (a = 2.808, c = 4.064 Å), and is 8.4 Å thick, with its lowest 57% of atoms held and Al outermost. Its indices are those of the usual four-atom cell, whose a is √2 times that one. In rev-vdW-DF2 it had the lowest surface energy, by only 1 to 3%, of 8 endings of 5 low-index faces that aren't polar, each in its smallest cell, at chemical potentials midway between those of the film's equilibria with its two neighbouring solids. In rev-vdW-DF2's tests of this slab with Cl, CO and an adatom, a finer k-mesh than the energies' moved an energy of adsorption by up to 0.02 eV (1.3%), a wider cell (where the site was the same) by 0.02 eV (1.4%), and more held layers by 0.09 eV (6.0%), where the percentages are of those energies' mean size. The film is taken to be this form of the crystal, though it may grow in another, or be amorphous. The clean slab has no moment in rev-vdW-DF2, but r²SCAN+rVV10 has a magnetic state that is 5 meV an atom lower, which isn't used.", "method": "Plane-wave PAW DFT in our DFT code. rev-vdW-DF2 made the structures and vibrations, from starts that learned potentials proposed, and r²SCAN+rVV10, optB88-vdW and RPBE are single points on those structures. optB88-vdW is close kin to rev-vdW-DF2, so their agreement shows little, and RPBE has no dispersion, so it binds large fragments too weakly. A star marks what is adsorbed. Each fragment is alone in its cell on a clean face, where a film that grows is crowded and rough. Energies are electronic, with no zero-point energy unless they say so. The slab is Al48Ti36, with its lowest 48 atoms held, in a cell of 1.37 nm² by 22.5 Å, with a dipole correction. Its k-mesh is 2×2 shifted for structures and 3×3 for energies, which are extrapolated from a Gaussian smearing of 0.2 eV. Each energy had a search for lower electronic states. rev-vdW-DF2's also tested for a magnet, and the other methods have spin only where it found one. Wavenumbers are with the slab held still, so by the reduced mass the stretch of a bond to one of its atoms is too low, by up to about half where that atom is much the lighter. Reactants and products are each at their lowest found, and apart, from runs that aren't among those timed here. Atoms count as bonded within 1.22 times the sum of their covalent radii plus 0.1 Å, and hollows of different stacking aren't told apart.", "search": "The learned potential PET-MAD began 18 scans and 40 guesses with the bonds half made, and refined the lowest, which it also tried at 24 other places. Another learned potential climbed from 32 copies of the lowest tops. DFT tried 3 of the lowest paths, and a lower one may exist. Moves between sites and conformers are taken to be faster than the step. One calculator jumped between all these structures, which is the likely cause of any warning on its trajectory's energy.", "known_errors": ["Against 15 barriers of small molecules on Ru, Rh, Ir and NiAl, derived from measurements (three are those of functionals that match molecular beams, one of them RPBE), the mean absolute error was 0.41 eV (46% of the mean size) in rev-vdW-DF2, 0.50 (55%) in r²SCAN+rVV10, 0.35 (39%) in optB88-vdW and 0.16 (18%) in RPBE. On average rev-vdW-DF2 put the 7 from the gas 0.56 eV (77%) too low, the 5 splittings on the surface 0.29 eV (31%) too low and the 3 recombinations 0.28 eV (22%) too high. In rev-vdW-DF2, 29 differences between them of over 0.2 eV (0.87 on average) were 58% off, and 86% had the right sign. So rev-vdW-DF2 missed our pass mark (0.2 eV and 25%, with differences under 50% off and 85% right in sign). RPBE met it. Trends between faces are barely tested. No measured case had a halogen, a precursor or a large ligand, or was on Mo or a silicide.", "No measured case had B, Si, P, a bare cluster or a C–C scission, and the error in an energy of formation grows with each atom.", "A random 162 steps were searched again on PET-MAD alone, about three times as hard and from another seed. In rev-vdW-DF2 its top was over 0.1 eV lower (about 14% of a typical barrier) in 24, and that much higher in 11. Only 10 of the lower ones were converged saddles that lead to the products, and those were at most 0.5 eV lower.", "As a test of the program alone, VASP made r²SCAN+rVV10 single points on the same structures for 1099 steps of smaller fragments without spin. Its barriers differed from our DFT code's by a mean 0.004 eV (0.6% of their mean size), and by at most 0.03."], "outcome": "The top is a saddle that was converged on DFT's forces, with a negative curvature along its mode. DFT relaxations from its two sides gave the structures before and after it. Those could stop at 0.05 eV/Å, so either may be a shelf and no true minimum.", "top_above_the_reactants_eV": {"rev-vdW-DF2": 1.57, "r²SCAN+rVV10": 1.75, "optB88-vdW": 1.48, "RPBE": 1.73, "range": "0.27 eV, 17% of their mean size (0.27 eV without RPBE)"}, "reaction_energy_eV": {"rev-vdW-DF2": 0.44, "r²SCAN+rVV10": 0.46, "optB88-vdW": 0.29, "RPBE": 0.53, "range": "0.24 eV, 56% of their mean size (0.17 eV without RPBE)", "signs": "agree"}, "rates": {"about": "By transition-state theory, at kT/h over the highest in free energy of the top and the two sides, with no tunnelling, diffusion or count of equivalent paths. Where two fragments meet, a constant is per site, and is to be multiplied by both coverages. The adsorbate's atoms vibrate harmonically on a rigid slab, with imaginary modes and those under 50 cm⁻¹ raised to that, which understates the entropy of what is loosely bound.", "°C": [200, 300, 400], "forward": {"rev-vdW-DF2_zero_point_change_to_the_top_eV": -0.06, "rev-vdW-DF2_prefactor_over_the_top_at_300_°C_per_s": "1.5e+13", "log10_rate_constant_per_s": {"rev-vdW-DF2": [-3.0, -0.1, 1.9], "r²SCAN+rVV10": [-5.0, -1.8, 0.5], "optB88-vdW": [-2.0, 0.7, 2.6], "RPBE": [-4.7, -1.5, 0.7], "range": [3.0, 2.5, 2.1], "range_without_RPBE": [3.0, 2.5, 2.1]}}, "backward": {"rev-vdW-DF2_zero_point_change_to_the_top_eV": -0.04, "rev-vdW-DF2_prefactor_over_the_top_at_300_°C_per_s": "7.3e+12", "log10_rate_constant_per_s": {"rev-vdW-DF2": [1.3, 3.4, 4.8], "r²SCAN+rVV10": [-0.5, 1.9, 3.6], "optB88-vdW": [0.7, 2.8, 4.4], "RPBE": [0.5, 2.7, 4.2], "range": [1.8, 1.5, 1.2], "range_without_RPBE": [1.8, 1.5, 1.2]}}}, "in_rev-vdW-DF2": {"apart": {"CCC*": "C to 2 Al and 2 Ti (×2); C to 2 Al and 1 Ti", "C*": "C to 2 Al and 2 Ti", "C2*": "C to 1 Al and 2 Ti (×2)"}, "along_the_path": {"before": {"eV_against_the_top_on_the_structures_mesh": -0.27, "parting_C2–C3_Å": 1.48, "bonded": "C to 1 Al and 2 Ti (×2); C to 3 Al and 2 Ti"}, "top": {"eV_against_the_top_on_the_structures_mesh": 0.0, "parting_C2–C3_Å": 1.92, "bonded": "C to 1 Al and 2 Ti (×2); C to 3 Al and 2 Ti"}, "after": {"eV_against_the_top_on_the_structures_mesh": -0.61, "parting_C2–C3_Å": 2.79, "bonded": "C to 1 Al and 2 Ti (×2); C to 4 Al and 2 Ti"}}, "at_the_top": {"bonds_to_the_slab_Å": {"C1–Al(s)": [1.92], "C1–Ti(s)": [2.18, 2.25], "C2–Al(s)": [1.95], "C2–Ti(s)": [2.41, 2.43], "C3–Al(s)": [2.07, 2.13, 2.16], "C3–Ti(s)": [2.07, 2.12]}, "own_bonds_Å": {"C1–C2": 1.32, "C2–C3": 1.92}, "bader_charge_e": -4.1, "bader_charges_e": {"C1": -1.18, "C2": -0.84, "C3": -2.09}, "work_function_eV": {"clean": 4.29, "with_it": 4.22}, "d_band_centre_of_the_bonded_atoms_when_clean_eV": 1.13, "largest_move_of_a_slab_atom_Å": 1.12, "wavenumbers_cm-1": "325i 247 300 329 410 435 521 616 1527", "structure_Å": "C1 0.00 0.00 0.44; C2 1.31 -0.07 0.50; C3 2.35 0.88 -0.80; Ti(s) 0.37 -1.48 -1.22; Ti(s) 0.37 1.30 -1.26; Al(s) -1.90 -0.07 0.18; Al(s) 3.22 -0.43 0.67; Al(s) 2.41 -0.05 -2.72; Ti(s) 4.39 1.24 -1.25; Al(s) 2.43 2.82 -0.08"}}, "notes_on_the_results": {"doubts": ["The top moves an atom of the slab by 1.12 Å, so it doesn't simply lie on the face as that was cut."]}, "run_times": ["a search for a fragment's poses with the learned potential PET-MAD (87 atoms): 651 s on 16 vCPUs (Intel Xeon).", "a search for a step's saddles with the learned potential PET-MAD (87 atoms): 1,108 s on 16 vCPUs (Intel Xeon).", "rev-vdW-DF2 search for a saddle and its ends in our DFT code, with the learned potential PET-MAD choosing the steps (87 atoms): 1,032 s on 16 vCPUs (Intel Xeon).", "rev-vdW-DF2 relaxation of a slab in our DFT code (84 atoms): 24 s on 16 vCPUs (AMD EPYC).", "rev-vdW-DF2 single point on a slab in our DFT code, with a search for lower electronic states, 3 runs (84 to 87 atoms): 16 to 1,100 s each on 16 vCPUs (AMD EPYC, Intel Xeon).", "r²SCAN+rVV10 single point on a slab in our DFT code, with a search for lower electronic states, 2 runs (84 to 87 atoms): 80 to 96 s each on 16 vCPUs (AMD EPYC).", "optB88-vdW single point on a slab in our DFT code, with a search for lower electronic states, 2 runs (84 to 87 atoms): 35 to 53 s each on 16 vCPUs (AMD EPYC, Intel Xeon).", "RPBE single point on a slab in our DFT code, with a search for lower electronic states, 2 runs (84 to 87 atoms): 23 to 32 s each on 16 vCPUs (AMD EPYC).", "searches for saddles and their ends with a learned potential, and not DFT (87 atoms): 16 s on one shared H100.", "rev-vdW-DF2 force constants of an adsorbate by finite differences in our DFT code (87 atoms): 219 s on 16 vCPUs (AMD EPYC)."]}